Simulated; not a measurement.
{"formula": "Rb2CaYbSb2", "space_group": "P-4m2", "property": "band gap", "method": {"name": "HSE06, without phonons or spin–orbit coupling, but for the values that name the coupling", "program": "dft", "known_error": "In our tests on two compounds of divalent ytterbium, HSE06's gap without spin–orbit coupling was 0.3 and 0.85 eV narrower than the measured one."}, "notes": ["HSE06's band edges were sought on its k-mesh, at points where the ground state's bands lie at or near their edges, and where its own levels pointed to a narrower gap. So a place that symmetry doesn't fix is usually taken from those bands, and is only rough.", "The change that spin–orbit coupling makes to the gap is from HSE06 made self-consistent with it.", "HSE06 puts ytterbium's filled 4f levels too high, so a gap that starts from them is too narrow, and far too narrow with the coupling.", "Coordinates of k are in the reciprocal axes of the conventional cell.", "The remaining notes are on the crystal's structure and ground state.", "r²SCAN binds trivalent Yb too weakly, by about 0.6 eV for each Yb atom beyond its usual error, and divalent YbCl₂ by 0.4, in our tests against measurement.", "r²SCAN puts ytterbium's filled 4f states too high, so the real gap may be much wider than r²SCAN's."], "values": {"band_gap_eV": 1.89, "gap_type": "indirect", "valence_top_at": "near k = (0.25, 0.25, 0.5)", "conduction_bottom_at": "Γ", "least_direct_gap_eV": 1.97, "least_direct_gap_at": "Γ", "band_gap_with_spin_orbit_eV": 1.37, "gap_type_with_spin_orbit": "indirect, but nearly direct", "least_direct_gap_with_spin_orbit_eV": 1.39}, "structure": {"cell": {"a": 5.315, "c": 8.468}, "sites": [["Rb", "2g", 0, 0.5, 0.3651], ["Ca", "1a", 0, 0, 0], ["Yb", "1b", 0.5, 0.5, 0], ["Sb", "2g", 0, 0.5, 0.803]], "relaxed_in": "r²SCAN+rVV10", "starting_structure": "a calculated one from the Open Quantum Materials Database"}, "ground_state": {"method": "r²SCAN+rVV10", "program": "dft", "energy_above_hull_meV_per_atom": 2, "band_gap_eV": 0.29, "band_gap_with_spin_orbit_eV": 0.0, "magnetic_order": "none"}, "notes_on_the_results": {"notes": ["The remaining notes are on the crystal's structure and ground state.", "Spin–orbit coupling takes the ground state's density of states at the Fermi level from 0.00 to 2.51 per eV per atom."]}, "run_times": {"this_property": ["HSE06 single point with band energies, 2 runs (6 atoms): 81 s (64 k-points, bands at 1 k-point) and 2.0 min (75 k-points, bands at 6 k-points) on 16 vCPUs (Intel Xeon).", "HSE06+SOC single point with band energies (6 atoms, 75 k-points, bands at 2 k-points): 6.2 min on 16 vCPUs (Intel Xeon).", "Together these used 2.5 vCPU-hours."]}}